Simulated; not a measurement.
{"material": "amorphous Si₄₇B₂₉Al₁₆Ge₈ oxide", "family": "silicate glasses and oxynitrides", "design": {"base": "Si", "second": "Al", "second_percent": 16, "third": "Ge", "third_percent": 8, "fourth": "B", "fourth_percent": 29, "nitrogen": 0}, "nominal_atomic_percent": {"Al": 5.77, "B": 10.45, "Ge": 2.88, "O": 63.96, "Si": 16.94}, "method": "One cell of this glass, which learned potentials quenched from the melt and DFT then relaxed. One cell's values scatter about the glass's. Springs kept the hot anions from pairing. So fast a quench leaves more disorder than a real glass has, and the composition may really crystallise or unmix. VASP then calculated the cells in r²SCAN+rVV10 at one k-point, without spin. A cell counts as relaxed if no force is over 0.15 eV/Å. A learned potential proposes how the ions follow a strain or a field, and directions in which it slides are pinned. That can leave one cell's modulus a fifth too high. The moduli are Voigt's averages, an upper bound. Neighbours are counted within 1.32 times the cation's usual distance to its three nearest anions, and their means are over the cations. The mean bond length averages each kind of bond's median. The formation energy is from the elements' crystals and molecules, whose runs had their own cutoff and k-meshes, with no correction. The electrons' responses are plain r²SCAN's. The spectrum is of independent electrons on a finer mesh, with the empty bands raised by HSE06's shift. Tauc's line is fitted where α is 30,000 to 200,000 per cm, and no gap is given where it ends well below the cells' lowest transitions. The index is at 633 nm, from ε∞ in a finite field, with that spectrum's dispersion.", "check_against_measurements": {"summary": "Against measurements on dense films and bulk glasses of oxides and oxynitrides, this method's mean error, and its root-mean-square error in a change, were: density 1% low and 5% (45 cases); Young's modulus 18% low and 21% (29 cases); index 1% high and 3% (34 cases); dielectric constant κ 3% low and 37% (76 cases); Tauc gap 13% low and 23% (31 cases, and 1 with no value). Over amorphous materials of all sorts, they were 1% high and 2% for 50 bond lengths, and 1% high and 13% for 53 coordination numbers. No formation energy or thermal conductivity was compared.", "properties": {"density": {"bar": "met", "least_change_taken_as_resolved": "12%"}, "Young's modulus": {"bar": "missed, with an error in a change of 21% (23% among films), against a bar of 11% and 64% for predicting no change", "least_change_taken_as_resolved": "26%"}, "refractive index": {"bar": "missed, with an error in a change of 4.1% among films, against a bar of 3.5% and 19% for predicting no change", "least_change_taken_as_resolved": "7%"}, "dielectric constant κ": {"bar": "missed, with an error in a change of 37% (45% among films), against a bar of 15% and 90% for predicting no change", "least_change_taken_as_resolved": "57%"}, "Tauc gap": {"bar": "missed, with an error in a change of 23%, against a bar of 9% and 39% for predicting no change", "least_change_taken_as_resolved": "26%"}, "mean bond length": {"bar": "missed, with an error in a change of 2.7% among films, against a bar of 2% and 22% for predicting no change", "least_change_taken_as_resolved": "4%"}, "mean coordination number": {"bar": "missed, with an error in a change of 13% (15% among films), against a bar of 10% and 69% for predicting no change", "least_change_taken_as_resolved": "17%"}}}, "atoms_in_the_cell": {"Al": 6, "B": 10, "Ge": 3, "O": 64, "Si": 17}, "density_g_per_cm3": 2.435, "youngs_modulus_gpa": 69.373, "mean_coordination": 3.778, "mean_bond_length_angstrom": 1.591, "formation_energy_ev_per_atom": -2.759, "static_dielectric_constant": 4.427, "refractive_index": 1.52, "tauc_gap_ev": 6.068, "bulk_modulus_gpa": 43.243, "shear_modulus_gpa": 28.14, "electronic_dielectric_constant": 2.282, "hse06_gap_between_levels_at_gamma_ev": 5.976, "failures": [], "structure_from_the_learned_potential": {"cubic_cell_side_angstrom": 11.077, "positions_angstrom": {"Al": [[1.951, 5.961, 3.878], [3.197, 9.588, 8.083], [2.878, 2.145, 10.635], [10.983, 4.315, 3.95], [7.669, 2.797, 1.024], [4.861, 10.114, 3.853]], "B": [[5.611, 3.403, 7.297], [8.577, 2.984, 3.233], [8.589, 10.636, 6.347], [10.139, 7.415, 10.47], [6.652, 7.216, 7.635], [2.443, 7.123, 7.029], [6.559, 9.128, 6.035], [0.143, 6.176, 6.173], [7.175, 6.4, 4.189], [5.353, 1.073, 0.449]], "Ge": [[8.843, 7.579, 6.173], [8.019, 2.336, 6.452], [8.128, 9.225, 0.395]], "O": [[6.032, 9.896, 5.141], [4.986, 6.839, 1.019], [3.311, 10.007, 4.58], [10.896, 0.656, 1.263], [6.032, 8.072, 6.724], [2.568, 8.474, 6.554], [8.61, 3.836, 0.07], [7.331, 7.997, 1.294], [3.507, 6.736, 7.77], [7.15, 5.173, 4.807], [7.75, 0.612, 6.494], [7.986, 6.929, 7.529], [4.836, 0.607, 3.091], [2.525, 5.846, 1.125], [2.963, 7.894, 10.775], [3.874, 2.177, 9.262], [8.586, 10.477, 1.572], [0.352, 5.83, 4.743], [11.043, 4.84, 0.518], [6.31, 6.589, 3.188], [9.465, 3.967, 3.29], [3.239, 4.986, 4.446], [4.182, 1.775, 0.888], [2.288, 0.363, 2.102], [5.209, 3.331, 4.55], [10.152, 0.187, 3.752], [6.524, 1.718, 0.404], [4.662, 9.233, 9.029], [2.098, 3.383, 0.431], [1.14, 4.733, 2.736], [1.035, 0.753, 5.756], [0.945, 2.999, 7.395], [9.56, 2.629, 7.09], [6.978, 3.582, 7.091], [1.828, 0.793, 10.612], [3.146, 2.671, 3.105], [5.968, 6.587, 8.599], [2.896, 2.653, 5.698], [0.413, 7.382, 10.28], [10.519, 7.491, 6.277], [7.182, 9.672, 10.069], [9.604, 8.636, 10.792], [3.462, 0.128, 7.534], [4.831, 4.427, 7.723], [8.746, 1.866, 2.301], [2.377, 7.596, 4.001], [5.149, 2.169, 7.019], [5.827, 0.451, 8.742], [1.436, 6.299, 6.792], [10.415, 5.123, 6.763], [9.365, 6.29, 10.347], [0.401, 2.972, 4.827], [1.139, 9.557, 0.553], [0.731, 9.474, 4.762], [8.065, 7.353, 4.616], [9.912, 10.642, 6.226], [5.125, 10.871, 0.063], [5.223, 8.954, 2.634], [10.338, 4.05, 9.183], [1.759, 9.277, 8.985], [8.0, 9.34, 6.355], [4.032, 5.542, 10.039], [7.182, 3.565, 2.613], [7.829, 2.662, 4.629]], "Si": [[1.288, 0.061, 0.83], [1.545, 8.574, 10.395], [5.688, 10.242, 9.724], [6.646, 3.795, 4.15], [1.441, 4.636, 1.113], [3.58, 1.29, 2.397], [3.647, 6.546, 0.194], [4.482, 1.198, 8.14], [10.61, 3.777, 7.627], [1.333, 2.336, 5.95], [5.918, 7.683, 2.029], [11.05, 10.847, 5.073], [2.249, 8.901, 4.899], [9.649, 0.427, 2.226], [3.574, 3.438, 4.465], [4.558, 5.796, 8.538], [9.815, 4.731, 10.556]]}}, "structure_relaxed_by_dft": {"cubic_cell_side_angstrom": 11.071, "positions_angstrom": {"Al": [[1.938, 5.969, 3.862], [3.202, 9.565, 8.052], [2.875, 2.146, 10.624], [10.97, 4.327, 3.938], [7.645, 2.809, 1.031], [4.883, 10.106, 3.838]], "B": [[5.608, 3.397, 7.291], [8.571, 2.962, 3.24], [8.589, 10.623, 6.367], [10.14, 7.43, 10.474], [6.646, 7.187, 7.625], [2.447, 7.113, 7.009], [6.555, 9.108, 6.028], [0.137, 6.19, 6.149], [7.191, 6.396, 4.194], [5.342, 1.072, 0.441]], "Ge": [[8.841, 7.59, 6.179], [8.008, 2.329, 6.455], [8.121, 9.204, 0.405]], "O": [[6.052, 9.884, 5.125], [4.979, 6.807, 1.027], [3.336, 10.009, 4.576], [10.871, 0.62, 1.283], [6.028, 8.043, 6.706], [2.581, 8.47, 6.538], [8.579, 3.85, 0.075], [7.335, 7.953, 1.288], [3.502, 6.73, 7.766], [7.177, 5.168, 4.818], [7.747, 0.601, 6.514], [7.985, 6.903, 7.522], [4.848, 0.602, 3.069], [2.506, 5.858, 1.115], [2.982, 7.89, 10.754], [3.875, 2.147, 9.248], [8.557, 10.439, 1.615], [0.334, 5.855, 4.714], [11.021, 4.828, 0.513], [6.317, 6.558, 3.189], [9.455, 3.944, 3.306], [3.215, 4.99, 4.448], [4.159, 1.768, 0.881], [2.275, 0.377, 2.11], [5.207, 3.355, 4.571], [10.12, 0.21, 3.781], [6.506, 1.726, 0.408], [4.663, 9.211, 9.004], [2.104, 3.398, 0.414], [1.132, 4.74, 2.727], [1.02, 0.779, 5.775], [0.947, 3.025, 7.408], [9.563, 2.636, 7.058], [6.978, 3.585, 7.101], [1.798, 0.812, 10.612], [3.157, 2.67, 3.116], [5.961, 6.555, 8.59], [2.911, 2.653, 5.716], [0.425, 7.385, 10.278], [10.524, 7.515, 6.278], [7.17, 9.647, 10.073], [9.614, 8.66, 10.794], [3.474, 0.109, 7.499], [4.804, 4.413, 7.696], [8.729, 1.859, 2.293], [2.374, 7.602, 3.989], [5.166, 2.153, 7.002], [5.834, 0.436, 8.725], [1.438, 6.295, 6.762], [10.398, 5.132, 6.733], [9.354, 6.311, 10.357], [0.443, 3.01, 4.824], [1.169, 9.547, 0.559], [0.749, 9.498, 4.752], [8.071, 7.363, 4.612], [9.912, 10.616, 6.238], [5.108, 10.862, 0.048], [5.23, 8.927, 2.633], [10.3, 4.079, 9.166], [1.767, 9.271, 8.966], [7.998, 9.324, 6.374], [4.025, 5.523, 10.031], [7.162, 3.566, 2.615], [7.812, 2.644, 4.631]], "Si": [[1.277, 0.063, 0.838], [1.56, 8.572, 10.382], [5.683, 10.222, 9.71], [6.645, 3.801, 4.156], [1.428, 4.639, 1.105], [3.581, 1.291, 2.4], [3.645, 6.535, 0.188], [4.487, 1.18, 8.116], [10.591, 3.796, 7.615], [1.34, 2.357, 5.965], [5.922, 7.649, 2.031], [11.039, 10.854, 5.087], [2.261, 8.912, 4.887], [9.618, 0.413, 2.248], [3.572, 3.446, 4.477], [4.545, 5.774, 8.525], [9.784, 4.744, 10.55]]}}, "run_times": ["melt and quench on the learned potential PET-MAD-S 1.6 (with VASP's single points, to correct its pressure), 6 runs (100 to 102 atoms): 5,191 to 8,632 s each on 4 vCPUs (AMD EPYC, Intel Xeon).", "r²SCAN+rVV10 relaxation in VASP, 6 runs (100 to 102 atoms): 472 to 1,963 s each on 16 vCPUs (AMD EPYC, Intel Xeon).", "r²SCAN response to a field in VASP, 4 runs (100 atoms): 874 to 2,073 s each on 16 vCPUs (AMD EPYC, Intel Xeon).", "r²SCAN+rVV10 force constants in VASP, 4 runs (100 atoms): 858 to 1,529 s each on 16 vCPUs (AMD EPYC, Intel Xeon).", "r²SCAN+rVV10 elastic constants in VASP, 6 runs (100 to 102 atoms): 1,426 to 2,261 s each on 16 vCPUs (AMD EPYC, Intel Xeon).", "HSE06 levels in VASP, 4 runs (100 atoms): 130 to 187 s each on 16 vCPUs (AMD EPYC, Intel Xeon).", "r²SCAN optical spectrum in VASP, 4 runs (100 atoms): 349 to 719 s each on 16 vCPUs (AMD EPYC, Intel Xeon).", "r²SCAN response to a field in VASP (again, by damped steps, as the Born charges had missed their sum rule), 2 runs (100 atoms): 1,639 to 2,080 s each on 16 vCPUs (AMD EPYC)."]}